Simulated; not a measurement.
{"formula": "BaSr2O3", "space_group": "Immm", "property": "large polarons", "method": {"name": "r²SCAN, by Fröhlich's model and Feynman's solution of it, from the band masses, the Born charges and the vibrations at Γ", "program": "dft", "known_error": "In our tests on six simple semiconductors and halides, the electrons' coupling lay within 20% of the value that follows from measurements in five (listed by Devreese, arXiv:cond-mat/0004497) and was half of it in CuCl (whose measured phonon we took from memory), and holes, edges of d or f bands and compounds of Pb, Bi or Po weren't tested."}, "notes": ["Masses are in electron masses, at the polar phonons' energy from each band edge, and α is the Fröhlich coupling. The model leaves out short-range forces, which can trap a carrier whatever its α.", "Here k is in the reciprocal vectors of the cell that is given.", "The remaining notes are on the crystal's structure and ground state.", "The gap in r²SCAN is typically 20 to 30% too narrow, by our tests."], "structure": {"cell": {"a": 3.726, "b": 5.301, "c": 11.267}, "sites": [["Ba", "2a", 0, 0, 0], ["Sr", "4i", 0, 0, 0.3316], ["O", "2d", 0.5, 0, 0.5], ["O", "4j", 0.5, 0, 0.1783]], "relaxed_in": "r²SCAN", "starting_structure": "a calculated one from the Alexandria database"}, "values": {"electron_frohlich_coupling": null, "electron_polaron_binding_meV": null, "electron_polaron_mass_m_e": null, "hole_frohlich_coupling": null, "hole_polaron_binding_meV": null, "hole_polaron_mass_m_e": null, "mean_longitudinal_polar_phonon_meV": 52}, "ground_state": {"method": "r²SCAN", "program": "dft", "energy_above_hull_meV_per_atom": 25, "magnetic_order": "none"}, "notes_on_the_results": {"notes": ["ε∞ is 3.66 and ε₀ is 28.4, and 1/ε∞ − 1/ε₀, as a mean over directions, is 0.238. The longitudinal polar modes that screen most lie at about 56 meV.", "Electrons, at the zone-boundary point k = (0, 0, 1): the conductivity mass is 0.52, and α uses ⟨√m⟩² = 0.55. Summed over the polar modes, α is 2.87, and with a mean phonon of 52 meV the length √(ħ/2mω) is 11.4 Å. The polaron is bound by 157 meV, and its mass is 1.0. By direction and band, the masses run from about 0.37 to 1.3 or more, so one mass stands for them only roughly. None of these numbers for the electrons counts as a value, since in r²SCAN another valley at the zone-boundary point k = (0.5, 0, 0.5), or a flat stretch of the band, lies within 0.05 eV of their edge, and the model leaves that out.", "Holes, at the zone-boundary point k = (0.5, 0, 0.5): the conductivity mass is 0.70, and α uses ⟨√m⟩² = 2.6. Summed over the polar modes, α is 6.22, and with a mean phonon of 52 meV the length √(ħ/2mω) is 5.3 Å. The polaron is bound by 365 meV, and its mass is 43. With the band's anisotropy, the coupling is taken to add to the polaron's mass as α = 8.95 would in a round band. By direction and band, the masses run from about 0.33 to 120 or more, so one mass stands for them only roughly. The polaron's binding and mass are unsure, since so strongly coupled a carrier may well trap itself and hop, which a large polaron's model doesn't describe. None of these numbers for the holes counts as a value, since in some directions their band turns back short of the energy at which its mass is fitted, which can make the conductivity mass several times too light, and since in r²SCAN another valley at the zone-boundary point k = (0, 0, 1), or a flat stretch of the band, lies within 0.05 eV of their edge, and the model leaves that out."]}, "run_times": {"this_property": ["r²SCAN DFPT Γ-point phonons, permittivity and Born charges with their ground state (6 atoms, 135 k-points, further k-points of its own for the field's response): 19 s on 16 vCPUs (AMD EPYC).", "r²SCAN single point with band energies, 6 runs (6 atoms, 72 k-points): from 5 s (bands at 5 k-points) to 8 s (bands at 105 k-points) on 4 vCPUs (AMD EPYC), summing to 38 s.", "Together these used 7.6 vCPU-minutes."]}}